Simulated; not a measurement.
{"formula": "SrSnO3", "space_group": "Pnma", "property": "point defect", "of": {"defect": "La on Sr's site"}, "method": {"name": "r²SCAN supercell at one k-point, searched from several starting structures in PBEsol, corrected for its size, and set against HSE06's band edges", "program": "VASP 6.6.1, with our DFT code for the band edges and the permittivity, and pydefect 0.10.1 for the correction", "known_error": "Twenty donors' levels were 0.15 eV from measured ones on average, but the seven deeper than 0.1 eV were 0.4 off and the worst 1.4; formation energies were 0.5 eV off for Schottky and Frenkel pairs, nearly all in halides, and a like calculation of neutral oxygen vacancies was 0.8 eV off."}, "notes": ["Charges from +1 to −1 were calculated, in a supercell of 80 atoms whose images lie 11.4 Å apart. There, at one mean-value k-point, away from Γ, VASP relaxed eight defect structures with PBEsol, and then, with r²SCAN, the best at each charge that the defect held. A relaxation stops, often at its first step in the second functional, once it is predicted to gain under 4 meV more in the first or 8 meV in the second, and that gain is counted. One that runs out of steps may have up to 50 meV left. The size correction (after Kumagai and Oba) uses a static permittivity of 14.5 to 17.0 by axis.", "The remaining notes are on the crystal's structure and ground state.", "The gap in r²SCAN is typically 20 to 30% too narrow, by our tests."], "caution": "Some of these results are doubtful; see the notes after them.", "values": {"host_band_gap_eV": 3.53, "stable_charges": [1, 0], "further_charges_may_be_stable": true, "transition_levels": [{"charges": "+1/0", "above_valence_band_eV": 3.51, "below_conduction_band_eV": 0.02, "kind": "shallow donor"}], "formation_energy_with_fermi_level_at_valence_band_top_eV": {"+1": -3.12, "0": 0.39}, "formation_energy_with_fermi_level_in_mid_gap_eV": -1.35, "growth_for_these_energies": {"favours_the_defect": "most", "chemical_potentials_from_elements_at_0_K_eV": {"La": -4.51, "Sr": -3.01}, "in_equilibrium_with": ["elemental Sn", "solid La₂O₃ from the Materials Project", "solid La₂Sn₂O₇ from the Materials Project"]}}, "structure": {"cell": {"a": 5.73, "b": 8.087, "c": 5.721}, "sites": [["Sr", "4c", 0.0268, 0.25, 0.4944], ["Sn", "4a", 0, 0, 0], ["O", "4c", 0.4865, 0.25, 0.5673], ["O", "8d", 0.2178, 0.5354, 0.7174]], "relaxed_in": "r²SCAN", "starting_structure": "a measured one from the Crystallography Open Database"}, "ground_state": {"method": "r²SCAN", "program": "our DFT code", "energy_above_hull_meV_per_atom": 0, "magnetic_order": "none"}, "notes_on_the_results": {"notes": ["Aligned by the mean electrostatic potential, HSE06's valence-band top lies 0.82 eV below r²SCAN's, and its conduction-band bottom 0.07 eV above r²SCAN's, whose gap is 2.65 eV with the supercell's settings. These values leave out spin–orbit coupling, which hardly changes the ground state's gap. Unless it is said below, a deep level stays put while those edges move, so its depth changes by that edge's shift.", "The level (+1/0) is shallow: no deeper state of its electron was found by a search that began in PBEsol, and a hydrogen-like model with a calculated band mass of 0.36 free-electron masses binds it by roughly 0.02 eV.", "At a charge of +1, it has 8 O at 2.45 to 2.78 Å, where Sr had 8 O at 2.52 to 2.86 Å.", "Where La has a partly filled d or f shell, its levels are less sure, since r²SCAN misplaces such a shell. At a charge of −1 the extra electrons spread widely from each of the search's usual starting structures that settled in PBEsol, whose conduction band lies too low. So four distorted starting structures were relaxed again at a k-point where that band lies 0.76 eV higher. None gave a settled structure with those electrons localised in the gap. A DX centre isn't ruled out.", "O₂ is taken as no richer than at 1000 K and 1 bar, and all else is at 0 K. With the Fermi level less than 3.12 eV above the valence-band top its energy is below zero, so it would form until it had pushed the Fermi level back.", "Only the nearest neighbours are listed, so longer bonds may be left out. HSE06 often makes so wide a gap too narrow, by a few tenths of an eV or, in the widest, by over 2 eV, so levels may lie further from one edge or both than is given, and one just inside the true gap may be missed. The edges' error also passes into the formation energies of charged states, and of those with a shallow or localised carrier."]}, "run_times": {"this_property": ["Our DFT code, r²SCAN single point (20 atoms, 36 k-points): 25 s on 4 vCPUs (Intel Xeon Platinum 8259CL).", "Our DFT code, HSE06 single point (20 atoms, 32 k-points): 49 s on 16 vCPUs (AMD EPYC).", "Our DFT code, r²SCAN single point with band energies (20 atoms, 64 k-points, bands at 4 k-points): 11 s on 16 vCPUs (AMD EPYC).", "Our DFT code, r²SCAN DFPT Γ-point phonons, permittivity and Born charges with their ground state (20 atoms, 72 k-points, further k-points of its own for the field's response): 73 s on 16 vCPUs (Intel Xeon).", "pydefect, finite-size charge corrections, 10 runs: 2 s each on 4 vCPUs, summing to 20 s.", "Its runs, timed or not, include those on the perfect crystal, and any on an element, but not those behind its hull of competing phases."]}}